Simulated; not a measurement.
{"formula": "Pt3Te4", "space_group": "R-3m", "property": "lattice thermal conductivity", "of": {"temperature_K": 300}, "method": {"name": "the phonons' Boltzmann equation with three-phonon, four-phonon and isotope scattering but none by electrons, and wave-like tunnelling between branches, on forces from r²SCAN+rVV10", "program": "The DFT code, phono3py 4.13 and FourPhonon 1.3, with our own scripts for the force constants", "known_error": "In our test on six metals, against the lattice's part in published calculations that have the electrons' scattering, three came within 15% and three were about 2 to 4 times too high, and four carbides and nitrides that we checked for their high values were 4 to 9 times too high."}, "notes": ["The conductivity is a mean over directions, for the perfect lattice as it is at 0 K, whether or not that survives to this temperature.", "The force constants were fitted to the forces in 114 randomly displaced supercells, without the long-range forces of Born charges, which need a gap.", "Across weak bonds the value is the least sure: in three layered crystals, other random supercells moved it by 11 to 24%, and the ratio of the best direction to the worst by up to 37%.", "The strongest bonds set the cubic forces' share, which says little of a loosely held atom.", "The carriers' medians are weighted by the heat that each mode carries, and that of the free path needn't be the product of the other two. These medians follow whichever modes still carry the heat, so more scattering can raise them.", "The carriers' speed along a direction is only its part that way, and the figures that name no direction are of the mean.", "Branches are counted from the lowest at each wavevector.", "The phonons' mesh has 1,521 wavevectors, and a listed mode's share of the heat is that of all its equivalent wavevectors together. The modes nearest Γ also stand for the longer waves that the mesh misses, so their shares, and those of the lowest frequencies, depend on the mesh.", "Tunnelling between branches is in the conductivity, and is left out of the shares of the heat and of the medians. Tunnelling isn't calculated again for any figure in grains, with one isotope or without four-phonon scattering.", "The grains' walls are taken to scatter every phonon.", "The heat capacity and the diffusivity too are the vibrations' alone.", "The supercells' electrons are smeared by 0.2 eV, which weakens any anomaly that comes from the Fermi surface.", "Wavevectors q are in the reciprocal axes of the conventional cell.", "The values leave out spin–orbit coupling."], "caution": "Some of these results are doubtful; see the notes after them.", "values": {"conductivity_W_per_m_K": 10, "conductivity_by_axis_W_per_m_K": {"a": 14, "b": 14, "c": 1.8}, "isotopically_pure_conductivity_W_per_m_K": 10, "conductivity_in_100_nm_grains_W_per_m_K": 6.1, "lattice_thermal_diffusivity_mm2_per_s": 6.0, "isochoric_heat_capacity_MJ_per_m3_K": 1.69, "heat_carriers": {"median_free_path_nm": 52, "median_speed_km_per_s": 1.7, "median_lifetime_ps": 25, "percent_of_heat_capacity_that_carries_half_the_heat": 4.8}, "heat_carriers_along_the_best_direction": {"median_speed_km_per_s": 1.4, "median_lifetime_ps": 24, "percent_of_heat_capacity_that_carries_half_the_heat": 3.1}, "heat_carriers_along_the_worst_direction": {"median_speed_km_per_s": 0.86, "median_lifetime_ps": 73, "percent_of_heat_capacity_that_carries_half_the_heat": 0.32}, "frequency_below_which_heat_is_carried_cm-1": {"50%": 50, "90%": 89}, "percent_of_heat_by_frequency_cm-1": {"0 to 20": 10, "20 to 40": 28, "40 to 60": 27, "60 to 80": 21, "80 to 100": 8, "100 to 120": 2, "over 120": 4}, "percent_of_heat_by_branch": {"1": 18, "2": 18, "3": 20, "4": 11, "5": 14, "6": 12, "7 to 21": 6}, "modes_that_carry_the_most_heat": [{"branch": 3, "at": "q = (0, 1/13, 1/3)", "equivalent_wavevectors": 6, "frequency_cm-1": 27, "speed_km_per_s": 3.4, "lifetime_ps": 140, "percent_of_heat": 2.9}, {"branch": 3, "at": "q = (1/13, 0, 0)", "equivalent_wavevectors": 6, "frequency_cm-1": 28, "speed_km_per_s": 3.5, "lifetime_ps": 97, "percent_of_heat": 2.5}, {"branch": 3, "at": "q = (0, 1/13, 2/3)", "equivalent_wavevectors": 6, "frequency_cm-1": 28, "speed_km_per_s": 2.8, "lifetime_ps": 120, "percent_of_heat": 1.3}, {"branch": 2, "at": "q = (1/13, 0, 1/3)", "equivalent_wavevectors": 6, "frequency_cm-1": 14, "speed_km_per_s": 1.9, "lifetime_ps": 180, "percent_of_heat": 1.2}, {"branch": 2, "at": "q = (1/13, 0, 0)", "equivalent_wavevectors": 6, "frequency_cm-1": 16, "speed_km_per_s": 2.1, "lifetime_ps": 100, "percent_of_heat": 1.1}, {"branch": 3, "at": "q = (1/13, 0, 1/3)", "equivalent_wavevectors": 6, "frequency_cm-1": 30, "speed_km_per_s": 2.8, "lifetime_ps": 65, "percent_of_heat": 1.0}, {"branch": 2, "at": "q = (1/13, 0, 2/3)", "equivalent_wavevectors": 6, "frequency_cm-1": 14, "speed_km_per_s": 1.6, "lifetime_ps": 240, "percent_of_heat": 0.8}, {"branch": 1, "at": "q = (1/13, 0, 0)", "equivalent_wavevectors": 6, "frequency_cm-1": 13, "speed_km_per_s": 1.9, "lifetime_ps": 90, "percent_of_heat": 0.8}], "heat_capacity_weighted_anharmonic_linewidth_percent_of_frequency": 0.48, "cubic_forces_at_classical_thermal_displacements_percent_of_harmonic": 18, "four_phonon_percent_of_heat_carrying_phonons_scattering": 6, "tunnelling_percent_of_conductivity": 1}, "structure": {"cell": {"a": 3.996, "c": 35.966}, "sites": [["Pt", "3a", 0, 0, 0], ["Pt", "6c", 0, 0, 0.1464], ["Te", "6c", 0, 0, 0.2949], ["Te", "6c", 0, 0, 0.4459]], "relaxed_in": "r²SCAN+rVV10", "starting_structure": "a measured one from the Crystallography Open Database"}, "ground_state": {"method": "r²SCAN+rVV10", "program": "dft", "energy_above_hull_meV_per_atom": 0, "magnetic_order": "none"}, "notes_on_the_results": {"notes": ["Its phonons live so long that scattering by electrons, which is left out, may well dominate. So the conductivity may be several times too high, and fall too fast with temperature.", "In r²SCAN+rVV10 the crystal has no gap, or one of under 0.1 eV. Heat that electrons carry, which is most of a good metal's, is left out, and so is their scattering of phonons. In our test, InAs, InSb and black phosphorus, whose calculated gaps are under 0.1 eV, came within 13% of their measured conductivities. Cu, TiC and θ-TaN came within 15% of the lattice's part in published calculations that have that scattering, but W was 4 times as high. Al was about 2 to 3.5 times as high as published even without it.", "The conductivity would be 9% higher without four-phonon scattering, and 11% lower in the relaxation-time approximation.", "Our own correction for the longest sound waves, which phono3py's mesh samples poorly, gives 6% of the conductivity.", "A separate calculation of its harmonic spectrum, by frozen waves, found no imaginary mode at its own wavevectors."]}, "run_times": {"this_property": ["Drawing of randomly displaced supercells: 1 s on 4 vCPUs (AMD EPYC).", "r²SCAN+rVV10 single point, 118 runs: from 14 s (21 atoms, 32 k-points) to 1.9 min (35 atoms, 24 k-points) on 16 vCPUs, summing to 73 min.", "phono3py and FourPhonon, phonon Boltzmann transport with three-phonon scattering and randomly sampled four-phonon processes, after a fit of force constants to given forces (7 atoms, 1,521 three-phonon q-points): 3.6 min on 16 vCPUs (AMD EPYC).", "Together these used 20 vCPU-hours."]}}